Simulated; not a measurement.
{"formula": "Zr2PdGa", "space_group": "P4/mmm", "property": "plasma frequency and Fermi velocity", "method": {"name": "r²SCAN", "program": "The DFT code and BoltzTraP2 26.3.1", "known_error": "In our tests on 28 metals, its plasma frequencies missed the measured ones by 13% in the median and were mostly too high, most of all in the magnets Fe and FeSn, at 1.7 and 2.6 times the measured."}, "notes": ["BoltzTraP2 interpolated the bands from 612 irreducible k-points. The sums over the Fermi surface are at 300 K, without spin–orbit coupling. The plasma frequency is Drude's, unscreened. All electrons are taken to have one mean free path λ, which isn't calculated. Correlations that make electrons heavier are left out."], "structure": {"cell": {"a": 4.32, "c": 3.947}, "sites": [["Zr", "2e", 0, 0.5, 0.5], ["Pd", "1a", 0, 0, 0], ["Ga", "1c", 0.5, 0.5, 0]], "relaxed_in": "r²SCAN", "starting_structure": "a calculated one from the Alexandria database"}, "values": {"plasma_frequency_eV": 5.43, "rms_fermi_velocity_1e5_m_per_s": 4.85, "resistivity_times_mean_free_path_1e-16_ohm_m2": 8.5, "lowest_plasma_frequency_eV": 4.34, "highest_plasma_frequency_eV": 5.9, "resistivity_times_mean_free_path_along_best_axis_1e-16_ohm_m2": 7.07, "resistivity_times_mean_free_path_along_worst_axis_1e-16_ohm_m2": 14.3}, "ground_state": {"method": "r²SCAN", "program": "dft", "energy_above_hull_meV_per_atom": 119, "magnetic_order": "none"}, "notes_on_the_results": {"notes": ["The plasma frequency is 5.90 eV in the ab plane and 4.34 along c, with a root mean square of 5.43. On their own k-mesh, these sums have 0.88 states per eV and atom at the Fermi level.", "The resistivity times λ is 7.07 × 10⁻¹⁶ Ω m² in the ab plane and 14.3 along c, with a harmonic mean of 8.50."]}, "run_times": {"this_property": ["r²SCAN single point with band energies, 5 runs (4 atoms, 588 k-points): from 7 s (bands at 105 k-points) to 19 s (bands at 320 k-points) on 4 vCPUs (Intel Xeon), summing to 64 s.", "BoltzTraP2, band interpolation and Boltzmann transport, 3 runs (4 atoms, 5 bands): from 5 s (105 irreducible k-points) to 10 s (612 irreducible k-points) on 4 vCPUs (AMD EPYC), summing to 20 s.", "Together these used 5.6 vCPU-minutes."]}}